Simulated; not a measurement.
{"material": "amorphous Ge₃₉Se₆₁", "nominal_atomic_percent": {"Ge": 39.0, "Se": 61.0}, "how_its_cells_were_made": "A learned potential (a NEP) cooled 6 melts of about 100 atoms (starting temperature 1200 K) at 0.7 K/ps, under 0.3 GPa, and another, PET-MAD, annealed them. VASP, in r²SCAN+rVV10 without spin, then relaxed each glass's atoms and volume at 0 K. The melts were cooled under a load, which was chosen to bring six trial glasses near their measured densities. So fast a quench leaves more disorder than a real glass has, and the composition may really crystallise or unmix.", "cell": "Number 6 of 6. One cell's values scatter about the glass's.", "atoms_in_the_cell": {"Ge": 39, "Se": 61}, "structure": {"method": "A learned potential's quench, last relaxed in r²SCAN+rVV10 by our DFT code.", "cubic_cell_side_angstrom": 14.241, "positions_angstrom": {"Ge": [[1.33, 8.23, 13.99], [10.22, 8.83, 4.6], [12.99, 7.85, 11.32], [4.27, 4.46, 11.22], [3.15, 9.9, 6.95], [4.32, 11.77, 4.9], [13.0, 0.15, 5.67], [1.72, 0.12, 3.55], [9.7, 11.05, 2.6], [3.54, 1.35, 10.11], [4.89, 11.51, 12.99], [1.77, 2.3, 12.68], [7.1, 6.27, 12.94], [4.24, 11.69, 9.8], [5.38, 1.13, 4.89], [9.58, 6.46, 7.2], [10.57, 13.64, 0.41], [11.17, 12.81, 8.44], [7.67, 4.01, 5.04], [8.22, 4.07, 1.47], [14.21, 11.66, 6.87], [8.43, 2.79, 12.36], [6.4, 8.95, 10.33], [9.52, 13.84, 10.87], [10.99, 1.86, 0.61], [9.24, 1.66, 5.43], [13.71, 2.92, 3.21], [1.68, 6.76, 6.1], [14.04, 10.92, 11.23], [12.37, 10.04, 0.2], [0.03, 4.48, 13.5], [6.96, 1.77, 7.91], [3.81, 8.0, 13.22], [12.1, 6.22, 9.66], [0.67, 3.4, 9.47], [8.16, 8.02, 2.01], [12.97, 6.4, 7.29], [4.73, 13.63, 1.78], [1.25, 6.01, 2.53]], "Se": [[8.98, 5.92, 0.15], [4.28, 2.08, 12.31], [3.81, 3.39, 8.97], [11.72, 9.8, 11.87], [0.66, 8.71, 10.36], [5.29, 1.57, 2.58], [6.5, 11.33, 11.25], [4.71, 9.75, 0.33], [9.75, 6.45, 9.57], [2.09, 4.88, 0.66], [8.94, 12.31, 9.13], [7.69, 1.15, 10.84], [5.36, 10.89, 6.82], [7.8, 8.36, 12.27], [7.31, 2.32, 0.13], [7.14, 14.19, 5.91], [0.6, 4.89, 7.11], [1.03, 8.31, 2.11], [1.26, 0.88, 10.7], [1.76, 2.48, 3.68], [5.43, 3.23, 5.98], [9.34, 13.37, 2.45], [4.98, 6.04, 14.07], [0.67, 10.49, 13.73], [13.94, 13.22, 3.8], [1.87, 11.17, 8.44], [8.19, 10.06, 4.17], [11.25, 5.21, 6.14], [2.97, 12.24, 11.87], [4.67, 13.98, 8.88], [10.79, 2.93, 12.69], [12.48, 3.92, 9.95], [14.0, 8.17, 5.97], [11.75, 10.42, 3.67], [7.28, 4.57, 11.23], [12.43, 2.38, 5.14], [3.35, 14.01, 5.46], [12.54, 10.93, 8.61], [10.87, 13.39, 6.12], [2.89, 5.89, 4.25], [10.16, 3.14, 2.46], [7.39, 6.04, 6.45], [5.77, 11.95, 3.08], [9.23, 12.69, 12.92], [5.97, 13.35, 14.07], [13.49, 6.96, 13.55], [9.3, 9.89, 0.61], [2.46, 10.34, 4.69], [6.61, 4.83, 2.96], [10.06, 6.94, 3.25], [11.64, 0.26, 10.05], [0.1, 14.16, 7.53], [1.57, 4.74, 11.47], [2.4, 13.34, 1.53], [10.36, 8.71, 6.94], [9.28, 2.49, 7.68], [13.33, 1.75, 1.17], [3.41, 7.61, 7.49], [12.64, 12.56, 0.33], [4.1, 8.17, 10.91], [13.31, 5.25, 3.09]]}}, "density": {"method": "The volume that VASP's r²SCAN+rVV10 gave after the learned potential's quench.", "known_error": "It was about 4% under the measured density in 32 chalcogenide glasses and films.", "g_per_cm3": 4.4}, "thermal_conductivity": {"method": "Calculated by the harmonic theory of Allen and Feldman, in r²SCAN+rVV10 without spin, by our plane-wave PAW DFT code. That relaxed the cell's atoms again at its volume, to 0.003 eV/Å, and found its force constants by perturbation theory, at 300 eV and Γ. They were interpolated to 4×4×4 wavevectors, with the long-ranged forces of the Born charges. A mode's diffusivity sums its couplings to the others by the heat flux, and we gave that sum's delta function a Gaussian's standard deviation of 0.41 meV, which is four spacings of the lower half of the modes. The modes have Bose–Einstein statistics, and the structure is frozen at every temperature. Anharmonicity, the long free paths of sound waves, any electrons' heat and a film's interfaces are left out.", "known_error": "It usually reads low, and it failed its check on changes. For about 35 chalcogenide glasses and films at room temperature, it gave a median of about 0.75 of the measured value, and 0.6 to 1.15 for eight in ten. Most bulk selenides read about 0.7, as did Ge₂Sb₂Te₅, the best-measured film, while one laboratory's films and two Te-rich glasses mostly read high. It followed the changes among bulk Ge–Ga–Se glasses, but among like tellurides it did worse than assuming none. Other temperatures are unchecked, and many such glasses soften or crystallise below 600 K.", "at_300_k_w_per_m_k": 0.173, "along_x_y_and_z_at_300_k_w_per_m_k": [0.148, 0.18, 0.191], "by_temperature_w_per_m_k": {"100 K": 0.152, "150 K": 0.163, "200 K": 0.169, "250 K": 0.171, "300 K": 0.173, "400 K": 0.174, "500 K": 0.175, "600 K": 0.176}}, "dielectric_response": {"method": "Perturbation theory in r²SCAN+rVV10 by our DFT code, on one shifted k-point, with the ions' part from the harmonic modes at Γ. One soft mode can dominate that part in a cell.", "known_error": "These weren't checked against measurements, and defect levels in a quenched cell's gap can inflate them. In 99 chalcogenide cells the electronic constant was a median 6% above that of a method in VASP, and the static one 9%.", "electronic_dielectric_constant": 7.45, "static_dielectric_constant": 12.6, "mean_born_charges_e": {"Ge": 2.32, "Se": -1.48}}, "run_times": ["r²SCAN+rVV10 relaxation, perturbation theory with a field and Allen–Feldman sums in our DFT code (100 atoms): 904 s on 16 vCPUs (AMD EPYC)."]}